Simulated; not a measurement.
{"material": "amorphous SiO₂/largely crystalline HfO₂ with an oxide layer of 50% Ca and 50% Dy", "family": "dipole layers between amorphous silica and largely crystalline hafnia", "design": {"dopant": "Ca", "codopant": "Dy", "share": 50}, "added_cations_1e14_per_cm2": {"Ca": 3.63, "Dy": 3.63}, "method": "Learned potentials made this structure. NEP89 quenched the two films, and PET-MAD relaxed them, and then, with every mass set to 25 u, melted the middle of the stack at 5000 K, held it at 3200 K for 4.5 ps, cooled it to 1400 K in 9 ps and then to 100 K, and relaxed it. r²SCAN in our DFT code at 500 eV (PAW, Γ point, dipole correction) then relaxed it for up to 12 steps, towards 0.12 eV/Å. Atoms tagged 0 stayed where the potentials put them, and those tagged 2 moved as one body. The undoped stacks' and crystalline oxides' values were calculated beforehand in our DFT code, with the same PAW files. A threshold shift is the vacuum step of a blank, which is the same stack with a layer of HfO₂, less this stack's. The learned potential is poor for open 4f shells, so it melted Y in place of Dy, and only the DFT relaxation tells the two apart. There Dy is trivalent, with its 4f electrons held in the core, so their levels are left out of the gap.", "check_against_measurements": "This method missed its check: for six elements, differences between mean shifts were 0.32 V off, where 0.25 was allowed and predicting no change gives 0.44. That supports a large change's direction, and not its size. The other quantities are unchecked. No measured shift was compared for Ca. Measured with Dy alone, in other stacks: about −0.25 V from a 1 nm cap, of which an unknown share reached the interface (Van Elshocht et al., Journal of Vacuum Science and Technology B 27, 209, 2009).", "limits": "There is no silicon channel, gate metal or fixed charge, and the layer was put at the interface by hand. The potentials have no explicit long-range electrostatics. PET-MAD's energies favour large dipoles more than r²SCAN's do, so it probably exaggerates differences between layers. The slab's free faces can set its gap. The melt's height is fixed by an assumed volume for each oxide, which the added thickness mostly repeats.", "note": "This is one small glass. Its step scatters from glass to glass by 0.6 to 1.2 V, depending on the layer, so only the mean of many is a prediction. A state's shares are as our DFT code divides it among the atoms, and another division would give other shares.", "caution": "Some of these results are doubtful; see the notes after them.", "zero_of_the_shifts": "The blank only adds HfO₂ to HfO₂, which should shift nothing, yet its vacuum step lies 0.26 ± 0.05 V from that of the stack with no layer, for an unknown cause. So the zero of these shifts is unsure by about that much, and those from the blank were mostly more negative than the measured ones.", "threshold_shift_of_all_cells_V": {"mean": -0.68, "standard_error": 0.082, "cells": 128, "mean_from_the_stack_with_no_layer": -0.415}, "r2SCAN": {"vacuum_step_hafnia_less_silica_eV": -0.975, "slab_gap_eV": 4.485, "highest_filled_state_shares": {"O": 0.95, "Si": 0.0, "Hf": 0.04, "Ca": 0.0, "Dy": 0.0}, "lowest_empty_state_shares": {"O": 0.4, "Si": 0.0, "Hf": 0.59, "Ca": 0.0, "Dy": 0.0}, "threshold_shift_V": -0.051, "largest_force_left_eV_per_angstrom": 0.083, "dopants": {"Ca": {"effective_coordination_number": 4.41, "oxygen_bond_angstrom": 2.306, "share_of_its_oxygens_on_Si": 0.61, "share_of_its_oxygens_on_Hf": 0.44}, "Dy": {"effective_coordination_number": 5.91, "oxygen_bond_angstrom": 2.324, "share_of_its_oxygens_on_Si": 0.47, "share_of_its_oxygens_on_Hf": 0.63}}, "Si_O_Si_bridges": 42, "oxygens_on_one_Si": 12, "O_O_bonds": 0}, "structure_from_the_learned_potentials": {"cell_angstrom": [10.5, 10.5, 29.0], "elements": "O Si O Si O O O O O O Si O Si O O O O Si O Si O O O Si O O Si O O O O Si Si Si O O Si O Si O O O O O O O Si Si Si O Si O Si Si O Si O O O O Si O Si Si O O O O O O Si O O Hf O O O O O O O Hf O O Hf O O Hf Hf Hf Hf O O O O O Hf O O O O O Hf O Hf Hf Hf O Hf O Hf Hf O O O Hf O Hf Hf O O O O Hf O O O O O O Hf O O Hf O O Hf O O Hf Hf O O O Ca Ca O Dy O O O O O Dy O O Dy Ca O O Ca Dy", "tags": "100011000101101101011011100110011111000111001110001001111000010000000100112112122211122211122211212112212121122112112112212212222112221121122211111111111111111111", "positions_angstrom": [[1.024, 3.256, 10.301], [8.499, 0.38, 6.541], [6.005, 5.307, 8.134], [9.253, 5.872, 7.076], [6.779, 2.497, 12.188], [6.87, 3.998, 10.162], [2.183, 1.842, 8.322], [8.112, 10.235, 7.984], [0.698, 2.908, 6.402], [6.163, 9.165, 9.701], [9.8, 2.844, 7.249], [0.353, 5.877, 10.06], [0.989, 1.891, 9.439], [5.594, 0.103, 7.515], [2.566, 5.139, 11.342], [8.992, 1.231, 12.058], [1.512, 9.627, 7.991], [5.862, 9.128, 11.321], [10.091, 1.973, 8.585], [9.752, 7.05, 9.838], [4.28, 3.994, 9.705], [7.318, 10.379, 5.529], [7.03, 1.04, 9.9], [3.755, 3.964, 11.258], [6.839, 10.23, 12.107], [7.854, 5.862, 6.244], [1.434, 7.113, 6.227], [8.798, 2.385, 14.565], [2.5, 8.543, 9.979], [1.994, 0.681, 5.962], [9.397, 4.352, 7.615], [1.136, 9.355, 10.612], [9.6, 1.286, 13.617], [0.959, 4.716, 11.06], [8.642, 6.985, 11.014], [4.383, 9.354, 11.833], [5.011, 2.874, 6.326], [5.503, 6.865, 6.026], [4.252, 7.87, 6.034], [6.361, 7.695, 12.044], [1.41, 9.185, 12.166], [1.121, 0.509, 10.345], [9.069, 6.907, 8.34], [4.816, 9.271, 5.318], [10.375, 8.557, 9.984], [3.162, 0.159, 14.653], [6.567, 4.06, 11.777], [2.5, 8.381, 8.382], [2.096, 2.129, 6.718], [8.59, 2.023, 6.519], [4.527, 0.61, 15.503], [5.71, 4.23, 5.745], [5.738, 3.947, 9.01], [7.757, 6.815, 12.346], [7.488, 5.19, 12.517], [7.435, 1.155, 11.507], [0.166, 4.711, 12.411], [1.685, 7.072, 7.847], [0.053, 6.23, 6.108], [9.991, 10.393, 6.235], [1.025, 9.971, 6.461], [3.355, 2.553, 11.799], [6.66, 10.376, 8.697], [6.28, 5.552, 6.533], [3.852, 8.416, 7.501], [5.303, 1.534, 5.444], [3.381, 3.003, 6.292], [5.571, 2.79, 7.871], [1.128, 8.597, 5.632], [9.198, 10.407, 14.374], [5.718, 0.02, 5.892], [2.946, 6.941, 5.541], [0.947, 0.237, 19.852], [7.994, 9.141, 18.218], [6.342, 9.178, 21.862], [6.258, 7.991, 18.035], [7.792, 9.124, 16.128], [6.34, 3.931, 21.863], [2.054, 2.543, 18.282], [8.093, 3.605, 23.674], [8.092, 8.856, 23.675], [4.59, 5.045, 22.157], [6.521, 5.214, 18.035], [9.277, 0.354, 17.776], [9.62, 1.322, 19.526], [9.841, 9.179, 21.859], [1.099, 1.163, 23.622], [8.091, 10.294, 22.149], [1.033, 4.251, 17.922], [3.024, 1.414, 19.574], [8.158, 4.046, 18.479], [9.844, 1.204, 21.668], [4.593, 1.163, 23.621], [2.838, 3.932, 21.864], [2.818, 8.084, 17.575], [9.91, 8.233, 17.836], [4.592, 10.293, 22.15], [4.682, 0.034, 20.03], [1.089, 3.603, 23.682], [9.734, 5.43, 17.911], [6.379, 0.057, 18.041], [6.341, 6.455, 21.672], [2.841, 7.709, 23.253], [8.145, 5.291, 20.069], [2.84, 2.456, 23.249], [2.799, 8.613, 15.544], [9.842, 2.458, 23.25], [4.032, 1.976, 16.195], [1.182, 9.296, 18.284], [1.087, 8.856, 23.676], [1.091, 5.043, 22.156], [9.882, 6.712, 19.508], [1.187, 7.789, 19.658], [2.844, 1.209, 21.662], [8.076, 10.475, 20.004], [2.892, 6.48, 19.495], [4.587, 3.603, 23.677], [6.271, 6.556, 19.516], [4.67, 9.268, 18.356], [9.844, 3.928, 21.863], [8.084, 1.166, 23.619], [1.059, 5.231, 19.949], [1.097, 6.415, 23.626], [1.09, 10.295, 22.148], [8.13, 7.732, 19.689], [2.846, 6.459, 21.669], [2.84, 9.183, 21.867], [9.841, 6.455, 21.672], [8.093, 6.415, 23.627], [5.983, 0.597, 14.797], [6.38, 1.45, 19.499], [6.339, 1.205, 21.663], [4.592, 8.852, 23.675], [6.342, 7.707, 23.254], [2.925, 0.015, 18.186], [8.003, 2.594, 19.959], [9.842, 7.711, 23.251], [4.58, 5.313, 20.023], [4.447, 7.787, 19.706], [6.339, 2.458, 23.247], [8.093, 5.045, 22.154], [4.591, 6.412, 23.631], [1.095, 9.873, 16.294], [4.68, 2.51, 19.378], [10.145, 4.187, 14.351], [3.045, 7.547, 12.407], [1.027, 3.671, 16.021], [9.878, 8.584, 15.251], [8.232, 7.447, 13.769], [9.953, 2.931, 18.387], [5.057, 4.577, 12.078], [4.648, 9.658, 16.309], [1.323, 7.646, 14.726], [6.292, 8.796, 14.466], [0.686, 1.616, 13.806], [2.785, 5.285, 17.885], [7.801, 1.05, 16.082], [4.676, 3.886, 17.643], [6.999, 2.577, 17.59], [4.265, 7.872, 14.397], [2.589, 0.687, 12.47], [1.748, 1.596, 15.947]]}, "structure_after_r2SCAN": {"cell_angstrom": [10.5, 10.5, 29.0], "elements": "O Si O Si O O O O O O Si O Si O O O O Si O Si O O O Si O O Si O O O O Si Si Si O O Si O Si O O O O O O O Si Si Si O Si O Si Si O Si O O O O Si O Si Si O O O O O O Si O O Hf O O O O O O O Hf O O Hf O O Hf Hf Hf Hf O O O O O Hf O O O O O Hf O Hf Hf Hf O Hf O Hf Hf O O O Hf O Hf Hf O O O O Hf O O O O O O Hf O O Hf O O Hf O O Hf Hf O O O Ca Ca O Dy O O O O O Dy O O Dy Ca O O Ca Dy", "tags": "100011000101101101011011100110011111000111001110001001111000010000000100112112122211122211122211212112212121122112112112212212222112221121122211111111111111111111", "positions_angstrom": [[1.008, 3.241, 10.273], [8.499, 0.38, 6.541], [6.005, 5.307, 8.134], [9.253, 5.872, 7.076], [6.729, 2.362, 12.176], [6.853, 3.916, 10.164], [2.183, 1.842, 8.322], [8.112, 10.235, 7.984], [0.698, 2.908, 6.402], [6.171, 9.102, 9.622], [9.8, 2.844, 7.249], [0.414, 5.887, 10.032], [0.985, 1.872, 9.431], [5.594, 0.103, 7.515], [2.542, 5.065, 11.356], [8.97, 1.131, 11.918], [1.512, 9.627, 7.991], [5.868, 9.006, 11.23], [10.091, 1.973, 8.585], [9.765, 7.014, 9.82], [4.274, 4.047, 9.687], [7.318, 10.379, 5.529], [6.959, 1.027, 9.869], [3.731, 3.898, 11.224], [6.852, 10.093, 12.004], [7.854, 5.862, 6.244], [1.434, 7.113, 6.227], [8.745, 2.2, 14.427], [2.465, 8.522, 9.974], [1.994, 0.681, 5.962], [9.397, 4.352, 7.615], [1.08, 9.328, 10.588], [9.565, 1.12, 13.481], [0.933, 4.683, 11.035], [8.654, 6.861, 10.972], [4.403, 9.209, 11.791], [5.011, 2.874, 6.326], [5.503, 6.865, 6.026], [4.252, 7.87, 6.034], [6.341, 7.538, 11.902], [1.352, 9.113, 12.13], [1.102, 0.478, 10.317], [9.069, 6.907, 8.34], [4.816, 9.271, 5.318], [10.324, 8.54, 9.954], [2.996, -0.133, 14.452], [6.53, 3.921, 11.772], [2.5, 8.381, 8.382], [2.096, 2.129, 6.718], [8.59, 2.023, 6.519], [4.364, 0.307, 15.283], [5.71, 4.23, 5.745], [5.738, 3.947, 9.01], [7.724, 6.661, 12.255], [7.47, 5.048, 12.478], [7.401, 1.048, 11.458], [0.081, 4.674, 12.341], [1.685, 7.072, 7.847], [0.053, 6.23, 6.108], [9.991, 10.393, 6.235], [1.025, 9.971, 6.461], [3.319, 2.458, 11.66], [6.66, 10.376, 8.697], [6.28, 5.552, 6.533], [3.852, 8.416, 7.501], [5.303, 1.534, 5.444], [3.381, 3.003, 6.292], [5.571, 2.79, 7.871], [1.128, 8.597, 5.632], [9.114, 10.233, 14.185], [5.718, 0.02, 5.892], [2.946, 6.941, 5.541], [0.744, -0.096, 19.544], [7.783, 8.839, 17.932], [6.125, 8.836, 21.538], [6.06, 7.674, 17.722], [7.596, 8.9, 15.86], [6.122, 3.59, 21.539], [1.826, 2.226, 18.025], [7.875, 3.264, 23.35], [7.874, 8.515, 23.351], [4.372, 4.704, 21.832], [6.335, 4.906, 17.714], [9.089, 0.041, 17.484], [9.416, 1.011, 19.218], [9.623, 8.838, 21.534], [0.881, 0.821, 23.297], [7.873, 9.952, 21.824], [0.835, 3.942, 17.648], [2.832, 1.087, 19.269], [7.962, 3.722, 18.162], [9.626, 0.863, 21.343], [4.375, 0.821, 23.297], [2.621, 3.591, 21.54], [2.63, 7.77, 17.319], [9.706, 7.927, 17.526], [4.375, 9.951, 21.825], [4.467, -0.291, 19.718], [0.872, 3.261, 23.358], [9.527, 5.113, 17.572], [6.169, -0.255, 17.747], [6.124, 6.114, 21.348], [2.623, 7.367, 22.929], [7.943, 4.965, 19.745], [2.623, 2.114, 22.924], [2.588, 8.302, 15.291], [9.624, 2.117, 22.925], [3.874, 1.666, 15.986], [0.981, 8.981, 18.002], [0.869, 8.514, 23.352], [0.874, 4.702, 21.832], [9.669, 6.39, 19.187], [0.969, 7.468, 19.362], [2.626, 0.868, 21.337], [7.87, 10.158, 19.688], [2.689, 6.173, 19.184], [4.369, 3.262, 23.353], [6.07, 6.229, 19.196], [4.469, 8.943, 18.066], [9.627, 3.586, 21.538], [7.867, 0.824, 23.295], [0.84, 4.911, 19.636], [0.88, 6.074, 23.301], [0.872, 9.954, 21.824], [7.924, 7.408, 19.381], [2.628, 6.117, 21.345], [2.622, 8.842, 21.542], [9.623, 6.113, 21.348], [7.876, 6.073, 23.303], [5.803, 0.311, 14.548], [6.171, 1.143, 19.188], [6.122, 0.864, 21.339], [4.375, 8.511, 23.351], [6.125, 7.365, 22.929], [2.731, -0.28, 17.849], [7.8, 2.277, 19.65], [9.624, 7.37, 22.927], [4.373, 4.982, 19.691], [4.257, 7.463, 19.412], [6.122, 2.116, 22.922], [7.876, 4.703, 21.83], [4.374, 6.071, 23.307], [0.919, 9.579, 16.032], [4.47, 2.188, 19.065], [9.981, 4.1, 14.253], [2.954, 7.399, 12.2], [0.9, 3.388, 15.765], [9.697, 8.353, 15.041], [8.14, 7.276, 13.683], [9.75, 2.611, 18.076], [5.026, 4.435, 12.099], [4.5, 9.324, 16.027], [1.118, 7.326, 14.519], [6.066, 8.519, 14.285], [0.648, 1.409, 13.633], [2.583, 4.979, 17.59], [7.643, 0.772, 15.808], [4.482, 3.607, 17.347], [6.794, 2.259, 17.299], [4.065, 7.541, 14.177], [2.558, 0.594, 12.36], [1.611, 1.306, 15.762]]}, "notes_on_the_results": {"known_limit": "Where our DFT code holds a lanthanide's 4f shell in the core, it uses pslibrary's PAW files with an added f projector. That projector was set by agreement with VASP, so a repeat in VASP isn't wholly independent. "}, "run_times": ["melt and quench of 2 cells with the learned potential PET-MAD, 64 runs (162 atoms): 2,986 to 5,353 s each on 4 vCPUs (AMD EPYC, Intel Xeon).", "r²SCAN relaxation in our DFT code, 128 runs (162 atoms): 137 to 1,012 s each on 16 vCPUs (AMD EPYC, Intel Xeon).", "HSE06 single point in our DFT code, 4 runs (162 atoms): 480 to 729 s each on 16 vCPUs (AMD EPYC)."]}